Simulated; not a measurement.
{"formula": "MgIn2HfO6", "space_group": "R3", "property": "phonon spectrum", "method": {"name": "harmonic phonons by finite displacements in r²SCAN", "program": "The DFT code for the forces and phonopy 4.13 for the interpolation, with our own scripts for the force constants and sums", "known_error": "In our tests of r²SCAN on insulators without moments, the highest optical frequency at Γ, without any longitudinal shift, was typically 1.3% from the measured one (91 crystals) and the entropy at 298 K 1.2% (62), with nine in ten within about 6 and 4%, but one soft polar mode was 30% too low."}, "notes": ["The force constants are from frozen waves at 4 distinct wavevectors, on a superlattice that is at least 10 Å across.", "The LO–TO splitting is from Born charges and ε∞ found by perturbation theory with r²SCAN.", "The optical frequencies at Γ are without the shift of the longitudinal modes.", "The sums over the modes are given whether or not the crystal survives to each temperature, and leave out anharmonicity and thermal expansion.", "An instability between the calculated wavevectors could be missed, as could a weak one to a uniform strain.", "The Debye temperature is that of a Debye spectrum with the same mean frequency, and can lie far from the usual one, which rests on the sound waves.", "The dispersion's lines are in the reciprocal axes of the conventional cell, and run from Γ up to the wave that doubles the primitive cell. A point with * is interpolated, which is least sure for the lowest branches, and can make a real mode imaginary. At ζ = 0 the longitudinal modes have their shift for that direction.", "Wavevectors q are in the reciprocal axes of the conventional cell.", "The values leave out spin–orbit coupling.", "The remaining notes are on the crystal's structure and ground state.", "The gap in r²SCAN is typically 20 to 30% too narrow, by our tests."], "values": {"has_imaginary_modes": false, "highest_frequency_cm-1": 686, "optical_frequencies_at_gamma_cm-1": [125, 160, 160, 194, 195, 195, 258, 258, 266, 288, 288, 308, 323, 323, 383, 395, 395, 436, 436, 459, 488, 509, 509, 575, 583, 583, 669], "highest_longitudinal_frequency_at_gamma_cm-1": 683, "frequencies_at_zone_boundary_cm-1": {"q = (1/2, 0, 1/2)": [81, 88, 100, 115, 133, 149, 183, 197, 205, 249, 266, 269, 293, 307, 314, 332, 362, 377, 392, 415, 422, 454, 477, 486, 517, 539, 589, 598, 639, 682], "q = (0, 1/2, 1)": [83, 97, 113, 122, 128, 147, 167, 184, 189, 268, 270, 274, 290, 313, 329, 339, 345, 358, 396, 423, 452, 460, 479, 498, 522, 530, 565, 600, 633, 679], "q = (0, 0, 3/2)": [86, 86, 107, 124, 124, 137, 184, 204, 204, 272, 274, 274, 302, 302, 327, 327, 357, 387, 387, 397, 439, 439, 503, 528, 528, 567, 567, 569, 617, 686]}, "dispersion_cm-1": {"(ζ, 0, 0)": {"ζ = 0": [0, 0, 0, 125, 160, 162, 194, 195, 196, 258, 264, 266, 288, 301, 308, 323, 340, 383, 395, 417, 436, 459, 488, 498, 509, 569, 575, 583, 668, 669], "ζ = 3/4*": [74, 87, 105, 119, 141, 149, 177, 190, 201, 261, 271, 283, 296, 308, 315, 331, 358, 370, 391, 422, 439, 455, 484, 498, 521, 544, 578, 586, 635, 681], "ζ = 3/2": [83, 97, 113, 122, 128, 147, 167, 184, 189, 268, 270, 274, 290, 313, 329, 339, 345, 358, 396, 423, 452, 460, 479, 498, 522, 530, 565, 600, 633, 679]}, "(ζ, ζ, 0)": {"ζ = 0": [0, 0, 0, 125, 160, 162, 194, 195, 196, 258, 264, 266, 288, 301, 308, 323, 340, 383, 395, 417, 436, 459, 488, 498, 509, 569, 575, 583, 668, 669], "ζ = 1/3*": [82, 97, 106, 116, 125, 148, 164, 184, 210, 258, 267, 279, 291, 308, 320, 336, 361, 374, 398, 414, 438, 455, 472, 485, 511, 534, 582, 610, 630, 681], "ζ = 1/2": [83, 97, 113, 122, 128, 147, 167, 184, 189, 268, 270, 274, 290, 313, 329, 339, 345, 358, 396, 423, 452, 460, 479, 498, 522, 530, 565, 600, 633, 679]}, "(0, 0, ζ)": {"ζ = 0": [0, 0, 0, 125, 160, 160, 195, 195, 197, 258, 258, 288, 288, 305, 323, 323, 370, 391, 395, 395, 436, 436, 486, 509, 509, 575, 583, 583, 621, 683], "ζ = 3/4*": [54, 56, 94, 120, 137, 153, 189, 192, 204, 258, 276, 289, 295, 298, 317, 332, 363, 391, 392, 396, 435, 439, 495, 509, 523, 571, 576, 578, 619, 685], "ζ = 3/2": [86, 86, 107, 124, 124, 137, 184, 204, 204, 272, 274, 274, 302, 302, 327, 327, 357, 387, 387, 397, 439, 439, 503, 528, 528, 567, 567, 569, 617, 686]}}, "density_of_states": {"bin_width_cm-1": 40, "percent_of_modes": [0, 3, 9, 8, 7, 3, 9, 9, 7, 7, 5, 7, 7, 4, 6, 4, 2, 2]}, "mean_frequency_cm-1": 341, "mean_frequency_by_element_cm-1": {"Mg": 306, "In": 173, "Hf": 157, "O": 434}, "debye_temperature_of_the_mean_frequency_K": 655, "widest_gap_cm-1": 37, "branch_groups": [{"branches": 9, "range_cm-1": [0, 212], "kinetic_energy_percent": {"In": 57, "Hf": 30}}, {"branches": 19, "range_cm-1": [249, 610], "kinetic_energy_percent": {"O": 80, "Mg": 14}}, {"branches": 2, "range_cm-1": [617, 686], "kinetic_energy_percent": {"O": 95}}], "zero_point_energy_meV_per_atom": 63.5, "vibrational_free_energy_meV_per_atom": {"50 K": 63, "100 K": 62, "200 K": 53, "298 K": 36, "600 K": -51, "1000 K": -223}, "vibrational_entropy_J_per_K_mol_atoms": {"50 K": 1.2, "100 K": 4.6, "200 K": 12.6, "298 K": 19.6, "600 K": 34.8, "1000 K": 47.0}, "isochoric_heat_capacity_J_per_K_mol_atoms": {"50 K": 2.8, "100 K": 7.7, "200 K": 15.5, "298 K": 19.5, "600 K": 23.3, "1000 K": 24.3}, "isochoric_specific_heat_at_298_K_J_per_g_K": 0.369, "mean_on_site_force_constant_N_per_m": {"Mg": 145, "In": 263, "Hf": 373, "O": 196}, "rms_displacement_along_one_axis_at_298_K_Å": {"Mg": 0.074, "In": 0.065, "Hf": 0.061, "O": 0.074}, "rms_displacement_along_one_axis_at_0_K_Å": {"Mg": 0.05, "In": 0.033, "Hf": 0.028, "O": 0.053}, "rms_displacement_by_axis_at_298_K_Å": {"Mg": {"c": 0.078, "perpendicular to c": 0.072}, "In": {"c": 0.069, "perpendicular to c": 0.063}, "Hf": {"c": 0.063, "perpendicular to c": 0.061}, "O": {"c": 0.079, "perpendicular to c": 0.072}}}, "structure": {"cell": {"a": 5.39, "c": 14.407}, "sites": [["Mg", "3a", 0, 0, 0], ["In", "3a", 0, 0, 0.2149], ["In", "3a", 0, 0, 0.7115], ["Hf", "3a", 0, 0, 0.5001], ["O", "9b", 0.0167, 0.7124, 0.6015], ["O", "9b", 0.0225, 0.3748, 0.7693]], "relaxed_in": "r²SCAN", "starting_structure": "a calculated one from the Alexandria database"}, "ground_state": {"method": "r²SCAN", "program": "dft", "energy_above_hull_meV_per_atom": 59, "magnetic_order": "none"}, "notes_on_the_results": {"notes": ["The zone's boundary is listed only where a wave doubles the cell. The softest mode there has 54% of its kinetic energy on Hf and 37% on In. Hf moves furthest."]}, "run_times": {"this_property": ["r²SCAN single point, 21 runs (10 atoms, 128 k-points): 13 to 22 s each on 4 vCPUs (AMD EPYC), summing to 6.4 min.", "r²SCAN single point, 72 runs (20 atoms, 64 k-points): 8 to 24 s each on 16 vCPUs, summing to 13 min.", "r²SCAN DFPT permittivity and Born charges with their ground state (10 atoms, 98 k-points, further k-points of its own for the field's response): 13 s on 16 vCPUs (AMD EPYC).", "phonopy, phonon spectrum and thermal properties from given force constants (10 atoms): 5 s on 4 vCPUs (AMD EPYC).", "phonopy, phonon density of states from given force constants (10 atoms): 4 s on 4 vCPUs (AMD EPYC).", "phonopy, phonon dispersion from given force constants (10 atoms): 2 s on 4 vCPUs (AMD EPYC).", "Together these used 3.9 vCPU-hours."]}}